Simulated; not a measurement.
{"material": "amorphous SiO₂/largely crystalline HfO₂ with an oxide layer of 75% Na and 25% In", "family": "dipole layers between amorphous silica and largely crystalline hafnia", "design": {"dopant": "In", "codopant": "Na", "share": 75}, "added_cations_1e14_per_cm2": {"In": 1.81, "Na": 5.44}, "method": "Learned potentials made this structure. NEP89 quenched the two films, and PET-MAD relaxed them, and then, with every mass set to 25 u, melted the middle of the stack at 5000 K, held it at 3200 K for 4.5 ps, cooled it to 1400 K in 9 ps and then to 100 K, and relaxed it. r²SCAN at 500 eV (PAW, Γ point, dipole correction) then relaxed it for up to 12 steps, towards 0.12 eV/Å. Atoms tagged 0 stayed where the potentials put them, and those tagged 2 moved as one body. The undoped stacks' and crystalline oxides' values were calculated beforehand in the DFT code, with the same PAW files. A threshold shift is the vacuum step of a blank, which is the same stack with a layer of HfO₂, less this stack's.", "check_against_measurements": "This method missed its check: for six elements, differences between mean shifts were 0.32 V off, where 0.25 was allowed and predicting no change gives 0.44. That supports a large change's direction, and not its size. The other quantities are unchecked. No measured shift was compared for In. No measured shift was compared for Na.", "limits": "There is no silicon channel, gate metal or fixed charge, and the layer was put at the interface by hand. The potentials have no explicit long-range electrostatics. PET-MAD's energies favour large dipoles more than r²SCAN's do, so it probably exaggerates differences between layers. The slab's free faces can set its gap. The melt's height is fixed by an assumed volume for each oxide, which the added thickness mostly repeats.", "note": "This is one small glass. Its step scatters from glass to glass by 0.6 to 1.2 V, depending on the layer, so only the mean of many is a prediction. A state's shares are as the DFT code divides it among the atoms, and another division would give other shares.", "zero_of_the_shifts": "The blank only adds HfO₂ to HfO₂, which should shift nothing, yet its vacuum step lies 0.26 ± 0.05 V from that of the stack with no layer, for an unknown cause. So the zero of these shifts is unsure by about that much, and those from the blank were mostly more negative than the measured ones.", "threshold_shift_of_all_cells_V": {"mean": -1.382, "standard_error": 0.087, "cells": 126, "mean_from_the_stack_with_no_layer": -1.115}, "r2SCAN": {"vacuum_step_hafnia_less_silica_eV": 0.453, "slab_gap_eV": 3.449, "highest_filled_state_shares": {"Si": 0.0, "O": 0.95, "Hf": 0.04, "In": 0.0, "Na": 0.0}, "lowest_empty_state_shares": {"Si": 0.13, "O": 0.58, "Hf": 0.01, "In": 0.24, "Na": 0.05}, "threshold_shift_V": -1.414, "largest_force_left_eV_per_angstrom": 0.994, "dopants": {"In": {"effective_coordination_number": 5.49, "oxygen_bond_angstrom": 2.198, "share_of_its_oxygens_on_Si": 0.58, "share_of_its_oxygens_on_Hf": 0.67}, "Na": {"effective_coordination_number": 3.76, "oxygen_bond_angstrom": 2.308, "share_of_its_oxygens_on_Si": 0.62, "share_of_its_oxygens_on_Hf": 0.62}}, "Si_O_Si_bridges": 41, "oxygens_on_one_Si": 13, "O_O_bonds": 0}, "structure_from_the_learned_potentials": {"cell_angstrom": [10.5, 10.5, 28.0], "elements": "Si O Si O O Si Si O Si O O O O Si O Si O O O O Si O Si O O Si Si Si O O O O Si O O Si O O O Si O O O Si O Si O O O O O O O Si Si O O O O O O O Si Si Si O Si O O Si O O Hf Hf Hf Hf Hf O O O Hf Hf O Hf Hf O O O O O O Hf O O O O O O Hf Hf O Hf O O O O O O Hf O O O Hf O Hf O Hf Hf O O O O O Hf O Hf O O O O O Hf Hf O Hf Hf O O O O O O O O O O O O In Na Na O Na O Na Na In Na", "tags": "11110010100100000000010111100001010100101010001010110011000111111111001122212222211122112112121211111212111212122212112122121212122112212111212211111111111111", "positions_angstrom": [[6.98, 4.757, 8.883], [5.669, 2.23, 11.468], [0.817, 2.325, 15.876], [7.506, 8.866, 14.361], [0.617, 8.298, 5.58], [5.634, 7.336, 8.26], [4.739, 3.148, 10.516], [6.863, 6.361, 8.71], [9.421, 8.928, 11.616], [8.092, 10.269, 7.656], [0.619, 5.64, 5.716], [5.19, 7.946, 9.679], [3.835, 1.949, 5.09], [0.667, 4.243, 6.546], [4.625, 6.351, 7.434], [8.202, 0.136, 6.062], [4.425, 3.103, 7.331], [7.179, 9.641, 5.25], [0.771, 4.534, 8.144], [8.822, 2.155, 8.29], [4.677, 1.736, 8.169], [5.61, 4.118, 9.544], [8.435, 2.931, 6.924], [2.266, 9.315, 9.856], [6.719, 5.535, 11.93], [2.882, 5.395, 11.332], [3.936, 7.595, 13.308], [1.352, 7.004, 6.176], [7.817, 1.752, 5.939], [5.42, 7.312, 5.088], [9.778, 3.491, 6.224], [10.089, 9.525, 10.167], [3.579, 0.453, 5.733], [5.122, 6.939, 14.26], [2.006, 3.444, 6.113], [8.102, 10.238, 13.89], [9.753, 10.49, 5.581], [1.272, 7.04, 7.809], [3.804, 6.451, 12.086], [5.799, 8.831, 5.654], [4.785, 8.739, 12.512], [2.869, 7.014, 5.627], [9.957, 1.998, 16.771], [7.788, 0.97, 8.705], [6.238, 1.427, 8.494], [0.658, 9.84, 6.078], [8.158, 4.475, 9.95], [2.009, 0.063, 5.523], [0.048, 6.265, 9.995], [0.725, 9.852, 7.687], [7.828, 0.933, 10.347], [7.995, 8.406, 11.194], [3.978, 0.544, 7.311], [3.627, 3.347, 5.935], [0.043, 6.191, 11.621], [9.45, 10.004, 12.86], [5.976, 8.555, 7.248], [4.214, 4.76, 5.336], [7.401, 4.099, 7.446], [1.433, 5.461, 12.106], [10.428, 7.717, 12.129], [3.972, 2.002, 9.608], [7.987, 4.64, 11.566], [1.195, 5.872, 8.94], [7.204, 1.698, 11.674], [3.623, 3.94, 11.386], [0.89, 9.492, 9.244], [9.361, 5.262, 12.183], [4.566, 9.791, 5.172], [4.319, 6.324, 5.832], [7.992, 3.074, 12.129], [2.579, 5.696, 9.759], [6.957, 4.372, 21.38], [9.544, 2.619, 22.478], [4.294, 9.621, 22.471], [7.808, 4.568, 17.398], [9.546, 9.618, 22.476], [8.397, 0.872, 22.904], [5.548, 6.12, 20.895], [2.826, 6.121, 21.091], [1.71, 4.372, 21.382], [5.3, 6.178, 18.832], [4.175, 0.807, 19.103], [0.164, 2.561, 18.784], [9.543, 6.117, 22.478], [5.588, 4.374, 22.855], [9.494, 4.189, 18.565], [1.421, 4.413, 19.262], [0.338, 7.874, 22.844], [4.096, 6.443, 17.084], [1.826, 1.091, 15.518], [1.71, 7.872, 21.375], [1.494, 0.854, 19.152], [8.396, 4.372, 22.906], [1.681, 2.754, 17.304], [0.337, 4.367, 22.852], [6.561, 6.328, 17.194], [6.968, 4.434, 15.532], [2.75, 7.915, 17.675], [2.858, 0.754, 17.497], [4.162, 7.908, 19.142], [6.959, 7.867, 21.376], [4.376, 4.309, 18.661], [2.823, 2.624, 21.095], [6.706, 0.794, 19.207], [4.024, 9.555, 17.139], [6.779, 9.619, 17.233], [0.299, 2.614, 20.896], [5.439, 2.45, 18.633], [8.078, 6.118, 21.084], [6.733, 7.881, 19.227], [5.545, 2.63, 20.895], [6.961, 0.872, 21.377], [2.823, 9.622, 21.083], [0.096, 9.606, 18.763], [5.586, 0.873, 22.843], [8.185, 0.752, 17.214], [5.394, 9.658, 18.781], [8.397, 7.864, 22.904], [9.432, 0.862, 18.918], [8.073, 2.623, 21.09], [3.147, 7.875, 22.902], [9.318, 9.462, 17.149], [4.294, 2.623, 22.481], [1.456, 7.842, 19.257], [1.708, 0.871, 21.377], [2.638, 7.896, 14.156], [3.147, 0.87, 22.902], [9.107, 6.213, 17.173], [0.296, 9.623, 20.891], [5.588, 7.872, 22.848], [8.059, 7.932, 17.622], [5.301, 5.548, 15.578], [3.146, 4.375, 22.912], [4.296, 6.122, 22.48], [0.079, 6.056, 18.714], [5.546, 9.617, 20.888], [7.176, 2.557, 17.431], [4.353, 2.04, 16.96], [6.784, 4.562, 19.165], [0.303, 6.117, 20.898], [0.581, 3.489, 14.856], [0.337, 0.867, 22.85], [8.07, 9.619, 21.094], [9.452, 7.846, 19.084], [1.462, 6.247, 17.208], [1.513, 9.514, 17.286], [8.369, 0.768, 15.135], [6.207, 7.514, 11.498], [1.084, 9.503, 14.702], [4.187, 9.813, 10.593], [7.13, 0.66, 12.882], [3.726, 2.381, 14.735], [3.664, 4.47, 15.423], [1.572, 5.566, 14.582], [8.732, 3.09, 14.42], [2.769, 4.549, 17.386], [5.54, 9.121, 15.265]]}, "structure_after_r2SCAN": {"cell_angstrom": [10.5, 10.5, 28.0], "elements": "Si O Si O O Si Si O Si O O O O Si O Si O O O O Si O Si O O Si Si Si O O O O Si O O Si O O O Si O O O Si O Si O O O O O O O Si Si O O O O O O O Si Si Si O Si O O Si O O Hf Hf Hf Hf Hf O O O Hf Hf O Hf Hf O O O O O O Hf O O O O O O Hf Hf O Hf O O O O O O Hf O O O Hf O Hf O Hf Hf O O O O O Hf O Hf O O O O O Hf Hf O Hf Hf O O O O O O O O O O O O In Na Na O Na O Na Na In Na", "tags": "11110010100100000000010111100001010100101010001010110011000111111111001122212222211122112112121211111212111212122212112122121212122112212111212211111111111111", "positions_angstrom": [[7.01, 4.78, 8.897], [5.729, 2.176, 11.449], [1.591, 1.666, 15.105], [7.675, 8.481, 13.312], [0.617, 8.298, 5.58], [5.634, 7.336, 8.26], [4.802, 3.122, 10.507], [6.863, 6.361, 8.71], [9.527, 8.559, 11.269], [8.092, 10.269, 7.656], [0.619, 5.64, 5.716], [5.301, 7.907, 9.742], [3.835, 1.949, 5.09], [0.667, 4.243, 6.546], [4.625, 6.351, 7.434], [8.202, 0.136, 6.062], [4.425, 3.103, 7.331], [7.179, 9.641, 5.25], [0.771, 4.534, 8.144], [8.822, 2.155, 8.29], [4.677, 1.736, 8.169], [5.66, 4.098, 9.548], [8.435, 2.931, 6.924], [2.502, 9.004, 9.602], [6.904, 5.294, 12.311], [2.989, 5.364, 11.279], [4.149, 7.454, 13.331], [1.352, 7.004, 6.176], [7.817, 1.752, 5.939], [5.42, 7.312, 5.088], [9.778, 3.491, 6.224], [10.286, 9.011, 9.888], [3.579, 0.453, 5.733], [5.578, 6.844, 13.828], [2.006, 3.444, 6.113], [8.303, 9.939, 13.286], [9.753, 10.49, 5.581], [1.272, 7.04, 7.809], [3.806, 6.509, 12.012], [5.799, 8.831, 5.654], [4.689, 8.827, 12.64], [2.869, 7.014, 5.627], [10.773, 1.258, 16.021], [7.788, 0.97, 8.705], [6.238, 1.427, 8.494], [0.658, 9.84, 6.078], [8.139, 4.513, 10.022], [2.009, 0.063, 5.523], [0.124, 6.14, 10.021], [0.725, 9.852, 7.687], [7.835, 0.777, 10.299], [8.212, 7.838, 10.771], [3.978, 0.544, 7.311], [3.627, 3.347, 5.935], [0.144, 6.004, 11.636], [9.495, 9.926, 12.156], [5.976, 8.555, 7.248], [4.214, 4.76, 5.336], [7.401, 4.099, 7.446], [1.558, 5.318, 12.064], [10.495, 7.526, 12.149], [3.986, 2.009, 9.609], [8.109, 4.452, 11.658], [1.258, 5.835, 8.941], [7.239, 1.576, 11.591], [3.747, 3.94, 11.395], [1.101, 9.115, 9.042], [9.546, 4.989, 12.205], [4.566, 9.791, 5.172], [4.319, 6.324, 5.832], [8.162, 2.837, 11.982], [2.661, 5.628, 9.701], [7.822, 3.73, 20.585], [10.409, 1.976, 21.684], [5.158, 8.979, 21.677], [8.627, 3.97, 16.602], [10.411, 8.976, 21.681], [9.262, 0.23, 22.109], [6.412, 5.477, 20.101], [3.691, 5.479, 20.296], [2.575, 3.73, 20.588], [6.113, 5.552, 18.009], [5.022, 0.19, 18.32], [1.008, 1.957, 18.02], [10.408, 5.475, 21.683], [6.453, 3.732, 22.06], [10.314, 3.548, 17.73], [2.241, 3.735, 18.49], [1.202, 7.232, 22.05], [4.937, 5.722, 16.234], [2.619, 0.456, 14.745], [2.575, 7.23, 20.58], [2.339, 0.284, 18.384], [9.261, 3.73, 22.112], [2.451, 2.202, 16.466], [1.202, 3.725, 22.058], [7.394, 5.724, 16.351], [7.86, 3.859, 14.712], [3.516, 7.259, 16.681], [3.644, 0.15, 16.756], [4.965, 7.256, 18.222], [7.824, 7.224, 20.582], [5.19, 3.674, 17.947], [3.688, 1.982, 20.3], [7.545, 0.153, 18.409], [4.785, 8.988, 16.382], [7.566, 8.941, 16.51], [1.164, 1.972, 20.102], [6.242, 1.853, 17.871], [8.943, 5.475, 20.29], [7.544, 7.211, 18.465], [6.409, 1.988, 20.1], [7.825, 0.229, 20.582], [3.688, 8.98, 20.288], [0.91, 8.955, 18.019], [6.451, 0.231, 22.049], [8.93, 0.117, 16.663], [6.152, 8.982, 18.011], [9.262, 7.222, 22.109], [10.266, 0.221, 18.236], [8.937, 1.981, 20.295], [4.012, 7.233, 22.107], [10.111, 8.825, 16.386], [5.159, 1.981, 21.686], [2.295, 7.161, 18.391], [2.572, 0.229, 20.582], [3.077, 7.372, 14.531], [4.012, 0.228, 22.108], [9.975, 5.601, 16.368], [1.16, 8.98, 20.096], [6.452, 7.23, 22.053], [8.885, 7.272, 16.91], [6.205, 5.027, 14.564], [4.011, 3.733, 22.117], [5.16, 5.48, 21.686], [0.955, 5.392, 17.949], [6.411, 8.975, 20.093], [7.97, 1.965, 16.683], [5.094, 1.516, 16.214], [7.626, 3.975, 18.362], [1.167, 5.475, 20.103], [1.231, 2.76, 14.04], [1.202, 0.224, 22.056], [8.934, 8.977, 20.3], [10.277, 7.195, 18.341], [2.303, 5.47, 16.436], [2.293, 8.957, 16.59], [8.854, 0.131, 14.602], [6.442, 7.569, 11.798], [1.296, 9.003, 14.55], [4.215, 9.646, 10.623], [7.11, 0.505, 12.766], [4.684, 1.678, 13.922], [4.672, 3.844, 14.493], [1.751, 4.938, 14.298], [9.466, 2.365, 13.864], [3.749, 3.845, 16.475], [6.097, 9.008, 14.684]]}, "run_times": ["melt and quench of 2 cells with the learned potential PET-MAD, 64 runs (158 atoms): 2,750 to 7,012 s each on 4 vCPUs (AMD EPYC, Intel Xeon).", "r²SCAN relaxation, 126 runs (158 atoms): 117 to 786 s each on 16 vCPUs (AMD EPYC, Intel Xeon).", "HSE06 single point, 4 runs (158 atoms): 365 to 646 s each on 16 vCPUs (AMD EPYC)."]}